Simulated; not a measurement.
{"series": "on TiN(111), with a full layer of NH in the places of the next N: MCl₃ binds at N–H and loses Cl as HCl", "what_changes": "the central atom M", "about": "These values are gathered from the members' own records, and the series may have further members that aren't given here. A pair of members is compared in the methods that have both. The methods disagree on it if two put it in opposite orders, each by more than any stated margin, and it's otherwise too close to tell if one is within that margin. Signs are counted likewise. A percentage is null where the mean size is within the margin. Agreement between methods doesn't show that they're right.", "quantities": [{"quantity": "the barrier from the lowest earlier minimum on the surface to the saddle, in eV", "methods_and_checks": ["Plane-wave PAW DFT on slabs in the DFT code, with no zero-point terms. A learned potential proposed the structures, r²SCAN+rVV10 converged them, and any other method is a single point on those. This sort of step missed our check against measurements. Against 4 measured apparent activation energies, of silanes with silica's OH and of water with Al–CH₃, with zero-point terms added, r²SCAN+rVV10 was off by 0.27 eV on average (31% of their mean size), and too low in 2. On the same structures the error was 0.26 eV (30%) in HSE06-D3(BJ), 0.28 eV (33%) in rev-vdW-DF2, 0.48 eV (56%) in RPBE. Of 5 differences over 0.3 eV between those cases, r²SCAN+rVV10 had the right sign in 3, and was off by 0.45 eV (55%) on average. One reference was measured in supercritical CO₂, and one is our slope through two measured rates. No barrier of a metal precursor, or on a nitride, was checked. As a rough test of energies, one molecule's ligand exchanges in r²SCAN+rVV10 released this share of a whole cycle's measured heat, which includes the film's condensation: 72% for Al₂O₃. RPBE has no dispersion term, so can put a state that dispersion binds, as it does a large adsorbed molecule, far too high. The methods' agreement is therefore also counted without it."], "members": [{"member": "Al (monomer)", "note": "Its own record lists a doubt. ", "r²SCAN+rVV10": 0.94, "rev-vdW-DF2": 0.86, "RPBE": 0.98}, {"member": "B", "note": "Its own record lists a doubt. ", "r²SCAN+rVV10": 0.8, "rev-vdW-DF2": 0.78, "RPBE": 0.86}], "agreement": {"margin": 0.03, "all methods but RPBE": {"on_each_member's_sign": {"agree": 2, "disagree": 0}, "on_each_pair's_order": {"agree": 1, "disagree": 0}}, "all methods": {"on_each_member's_sign": {"agree": 2, "disagree": 0}, "on_each_pair's_order": {"agree": 1, "disagree": 0}}, "rev-vdW-DF2 against r²SCAN+rVV10": {"on_each_member's_sign": {"agree": 2, "disagree": 0}, "on_each_pair's_order": {"agree": 1, "disagree": 0}, "mean_difference": -0.05, "mean_absolute_difference_as_percent_of_the_mean_size": 5.7, "mean_absolute_difference_in_changes_between_members_as_percent_of_their_mean_size": 42.9}, "RPBE against r²SCAN+rVV10": {"on_each_member's_sign": {"agree": 2, "disagree": 0}, "on_each_pair's_order": {"agree": 1, "disagree": 0}, "mean_difference": 0.05, "mean_absolute_difference_as_percent_of_the_mean_size": 5.7, "mean_absolute_difference_in_changes_between_members_as_percent_of_their_mean_size": 14.3}}}, {"quantity": "the largest rise on the whole way from the reactants to the products, any desorption included, in eV", "methods_and_checks": ["Plane-wave PAW DFT on slabs in the DFT code, with no zero-point terms. A learned potential proposed the structures, r²SCAN+rVV10 converged them, and any other method is a single point on those. This sort of step missed our check against measurements. Against 4 measured apparent activation energies, of silanes with silica's OH and of water with Al–CH₃, with zero-point terms added, r²SCAN+rVV10 was off by 0.27 eV on average (31% of their mean size), and too low in 2. On the same structures the error was 0.26 eV (30%) in HSE06-D3(BJ), 0.28 eV (33%) in rev-vdW-DF2, 0.48 eV (56%) in RPBE. Of 5 differences over 0.3 eV between those cases, r²SCAN+rVV10 had the right sign in 3, and was off by 0.45 eV (55%) on average. One reference was measured in supercritical CO₂, and one is our slope through two measured rates. No barrier of a metal precursor, or on a nitride, was checked. As a rough test of energies, one molecule's ligand exchanges in r²SCAN+rVV10 released this share of a whole cycle's measured heat, which includes the film's condensation: 72% for Al₂O₃. RPBE has no dispersion term, so can put a state that dispersion binds, as it does a large adsorbed molecule, far too high. The methods' agreement is therefore also counted without it."], "members": [{"member": "Al (monomer)", "note": "Its own record lists a doubt. ", "r²SCAN+rVV10": 1.2, "rev-vdW-DF2": 1.07, "RPBE": 0.98}, {"member": "B", "note": "Its own record lists a doubt. ", "r²SCAN+rVV10": 0.8, "rev-vdW-DF2": 0.78, "RPBE": 1.02}], "agreement": {"margin": 0.03, "all methods but RPBE": {"on_each_member's_sign": {"agree": 2, "disagree": 0}, "on_each_pair's_order": {"agree": 1, "disagree": 0}}, "all methods": {"on_each_member's_sign": {"agree": 2, "disagree": 0}, "on_each_pair's_order": {"agree": 0, "disagree": 1}}, "rev-vdW-DF2 against r²SCAN+rVV10": {"on_each_member's_sign": {"agree": 2, "disagree": 0}, "on_each_pair's_order": {"agree": 1, "disagree": 0}, "mean_difference": -0.075, "mean_absolute_difference_as_percent_of_the_mean_size": 7.5, "mean_absolute_difference_in_changes_between_members_as_percent_of_their_mean_size": 27.5}, "RPBE against r²SCAN+rVV10": {"on_each_member's_sign": {"agree": 2, "disagree": 0}, "on_each_pair's_order": {"agree": 0, "disagree": 1}, "mean_difference": 0.0, "mean_absolute_difference_as_percent_of_the_mean_size": 22.0, "mean_absolute_difference_in_changes_between_members_as_percent_of_their_mean_size": 110.0}}}, {"quantity": "the saddle's energy from the gas, in eV", "methods_and_checks": ["Plane-wave PAW DFT on slabs in the DFT code, with no zero-point terms. A learned potential proposed the structures, r²SCAN+rVV10 converged them, and any other method is a single point on those. This sort of step missed our check against measurements. Against 4 measured apparent activation energies, of silanes with silica's OH and of water with Al–CH₃, with zero-point terms added, r²SCAN+rVV10 was off by 0.27 eV on average (31% of their mean size), and too low in 2. On the same structures the error was 0.26 eV (30%) in HSE06-D3(BJ), 0.28 eV (33%) in rev-vdW-DF2, 0.48 eV (56%) in RPBE. Of 5 differences over 0.3 eV between those cases, r²SCAN+rVV10 had the right sign in 3, and was off by 0.45 eV (55%) on average. One reference was measured in supercritical CO₂, and one is our slope through two measured rates. No barrier of a metal precursor, or on a nitride, was checked. As a rough test of energies, one molecule's ligand exchanges in r²SCAN+rVV10 released this share of a whole cycle's measured heat, which includes the film's condensation: 72% for Al₂O₃. RPBE has no dispersion term, so can put a state that dispersion binds, as it does a large adsorbed molecule, far too high. The methods' agreement is therefore also counted without it."], "members": [{"member": "Al (monomer)", "note": "Its own record lists a doubt. ", "r²SCAN+rVV10": -1.11, "rev-vdW-DF2": -0.98, "RPBE": 0.19}, {"member": "B", "note": "Its own record lists a doubt. ", "r²SCAN+rVV10": -0.1, "rev-vdW-DF2": -0.05, "RPBE": 1.02}], "agreement": {"margin": 0.03, "all methods but RPBE": {"on_each_member's_sign": {"agree": 2, "disagree": 0}, "on_each_pair's_order": {"agree": 1, "disagree": 0}}, "all methods": {"on_each_member's_sign": {"agree": 0, "disagree": 2}, "on_each_pair's_order": {"agree": 1, "disagree": 0}}, "rev-vdW-DF2 against r²SCAN+rVV10": {"on_each_member's_sign": {"agree": 2, "disagree": 0}, "on_each_pair's_order": {"agree": 1, "disagree": 0}, "mean_difference": 0.09, "mean_absolute_difference_as_percent_of_the_mean_size": 14.9, "mean_absolute_difference_in_changes_between_members_as_percent_of_their_mean_size": 7.9}, "RPBE against r²SCAN+rVV10": {"on_each_member's_sign": {"agree": 0, "disagree": 2}, "on_each_pair's_order": {"agree": 1, "disagree": 0}, "mean_difference": 1.21, "mean_absolute_difference_as_percent_of_the_mean_size": 200.0, "mean_absolute_difference_in_changes_between_members_as_percent_of_their_mean_size": 17.8}}}, {"quantity": "the adsorption energy, in eV", "methods_and_checks": ["Plane-wave PAW DFT on slabs in the DFT code, with no zero-point terms. A learned potential proposed the structures, r²SCAN+rVV10 converged them, and any other method is a single point on those. This sort of step missed our check against measurements. Against 4 measured apparent activation energies, of silanes with silica's OH and of water with Al–CH₃, with zero-point terms added, r²SCAN+rVV10 was off by 0.27 eV on average (31% of their mean size), and too low in 2. On the same structures the error was 0.26 eV (30%) in HSE06-D3(BJ), 0.28 eV (33%) in rev-vdW-DF2, 0.48 eV (56%) in RPBE. Of 5 differences over 0.3 eV between those cases, r²SCAN+rVV10 had the right sign in 3, and was off by 0.45 eV (55%) on average. One reference was measured in supercritical CO₂, and one is our slope through two measured rates. No barrier of a metal precursor, or on a nitride, was checked. As a rough test of energies, one molecule's ligand exchanges in r²SCAN+rVV10 released this share of a whole cycle's measured heat, which includes the film's condensation: 72% for Al₂O₃. RPBE has no dispersion term, so can put a state that dispersion binds, as it does a large adsorbed molecule, far too high. The methods' agreement is therefore also counted without it."], "members": [{"member": "Al (monomer)", "note": "Its own record lists a doubt. ", "r²SCAN+rVV10": -2.04, "rev-vdW-DF2": -1.84, "RPBE": -0.8}, {"member": "B", "note": "Its own record lists a doubt. ", "r²SCAN+rVV10": -1.02, "rev-vdW-DF2": -0.94, "RPBE": 0.16}], "agreement": {"margin": 0.03, "all methods but RPBE": {"on_each_member's_sign": {"agree": 2, "disagree": 0}, "on_each_pair's_order": {"agree": 1, "disagree": 0}}, "all methods": {"on_each_member's_sign": {"agree": 1, "disagree": 1}, "on_each_pair's_order": {"agree": 1, "disagree": 0}}, "rev-vdW-DF2 against r²SCAN+rVV10": {"on_each_member's_sign": {"agree": 2, "disagree": 0}, "on_each_pair's_order": {"agree": 1, "disagree": 0}, "mean_difference": 0.14, "mean_absolute_difference_as_percent_of_the_mean_size": 9.2, "mean_absolute_difference_in_changes_between_members_as_percent_of_their_mean_size": 11.8}, "RPBE against r²SCAN+rVV10": {"on_each_member's_sign": {"agree": 1, "disagree": 1}, "on_each_pair's_order": {"agree": 1, "disagree": 0}, "mean_difference": 1.21, "mean_absolute_difference_as_percent_of_the_mean_size": 79.1, "mean_absolute_difference_in_changes_between_members_as_percent_of_their_mean_size": 5.9}}}, {"quantity": "the reaction energy, in eV", "methods_and_checks": ["Plane-wave PAW DFT on slabs in the DFT code, with no zero-point terms. A learned potential proposed the structures, r²SCAN+rVV10 converged them, and any other method is a single point on those. This sort of step missed our check against measurements. Against 4 measured apparent activation energies, of silanes with silica's OH and of water with Al–CH₃, with zero-point terms added, r²SCAN+rVV10 was off by 0.27 eV on average (31% of their mean size), and too low in 2. On the same structures the error was 0.26 eV (30%) in HSE06-D3(BJ), 0.28 eV (33%) in rev-vdW-DF2, 0.48 eV (56%) in RPBE. Of 5 differences over 0.3 eV between those cases, r²SCAN+rVV10 had the right sign in 3, and was off by 0.45 eV (55%) on average. One reference was measured in supercritical CO₂, and one is our slope through two measured rates. No barrier of a metal precursor, or on a nitride, was checked. As a rough test of energies, one molecule's ligand exchanges in r²SCAN+rVV10 released this share of a whole cycle's measured heat, which includes the film's condensation: 72% for Al₂O₃. RPBE has no dispersion term, so can put a state that dispersion binds, as it does a large adsorbed molecule, far too high. The methods' agreement is therefore also counted without it."], "members": [{"member": "Al (monomer)", "note": "Its own record lists a doubt. ", "r²SCAN+rVV10": -0.85, "rev-vdW-DF2": -0.77, "RPBE": -0.14}, {"member": "B", "note": "Its own record lists a doubt. ", "r²SCAN+rVV10": -0.81, "rev-vdW-DF2": -0.77, "RPBE": -0.15}], "agreement": {"margin": 0.03, "all methods but RPBE": {"on_each_member's_sign": {"agree": 2, "disagree": 0}, "on_each_pair's_order": {"agree": 0, "disagree": 0, "too_close_to_tell": 1}}, "all methods": {"on_each_member's_sign": {"agree": 2, "disagree": 0}, "on_each_pair's_order": {"agree": 0, "disagree": 0, "too_close_to_tell": 1}}, "rev-vdW-DF2 against r²SCAN+rVV10": {"on_each_member's_sign": {"agree": 2, "disagree": 0}, "on_each_pair's_order": {"agree": 0, "disagree": 0, "too_close_to_tell": 1}, "mean_difference": 0.06, "mean_absolute_difference_as_percent_of_the_mean_size": 7.2, "mean_absolute_difference_in_changes_between_members_as_percent_of_their_mean_size": 100.0}, "RPBE against r²SCAN+rVV10": {"on_each_member's_sign": {"agree": 2, "disagree": 0}, "on_each_pair's_order": {"agree": 0, "disagree": 0, "too_close_to_tell": 1}, "mean_difference": 0.685, "mean_absolute_difference_as_percent_of_the_mean_size": 82.5, "mean_absolute_difference_in_changes_between_members_as_percent_of_their_mean_size": 125.0}}}]}